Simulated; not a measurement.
{"material": "amorphous Si₀.₆Hf₀.₄O₂ on 4H-SiC", "family": "amorphous insulators on GaN and silicon carbide", "design": {"channel": "4H-SiC", "host": "Si", "guest": "Hf", "share": 0.4, "nitrogen": 0}, "what": "one periodic stack of amorphous Si₀.₆Hf₀.₄O₂ and 4H-SiC(0001), with two interfaces", "formula": "Hf14C120H24O82Si141", "method": "Quenched from the melt with the learned potential PET-MAD, and partly relaxed in r²SCAN with the channel's inner planes held. The barriers use this stack's line-up, HSE06 edges for the channel, and dielectric-dependent PBE0 edges for the vibrating glass. The channel is two mirrored halves, whose backs are capped with hydrogen and face each other across a gap.", "check_against_measurements": {"summary": "Barriers for holes were compared with 18 photoemission values from three groups, mostly of simple oxides on GaN. A change of insulator within one group's values was 0.63 eV off, against 1.03 eV for predicting no change, but among the metal oxides alone it was hardly better than predicting no change. Barriers for electrons failed the same check (1.6 eV off, no better than no change), and oxynitrides, the interface's own dipole and the other properties are unchecked.", "properties": {"barrier for holes": {"bar": "missed, with an error in a change of 0.63 eV, where 0.5 was allowed and predicting no change gives 1.03", "least_change_taken_as_resolved": "0.65 eV"}}, "failed": {"barrier for electrons": "an error in a change of 1.63 eV, against a bar of 0.50 and 1.60 for predicting no change"}}, "known_limit": "Against 12 measured cases on GaN and SiC, ten of this method's conduction edges were within about 0.8 eV, as often high as low. MgO's was about 3 eV too low, and that of an oxide of Al and Ti 1.5 eV too high. So a change in the barrier for electrons between insulators was no better than predicting none.", "caveats": ["By our own rule, a cell is partly crystallised if its cations' strongest Bragg peak is over half a perfect crystal's. Glassy ones have 0.15 to 0.4 of it, and some lie between.", "The hybrid's gaps of these glasses can miss those of real films by about 2 eV either way. Silica's is 9.9 eV against a measured 8.9 (Afanas'ev and Stesmans, 2000), and MgO's barriers on GaN are 2.3 eV for holes and 0.1 for electrons, against a measured 1.2 and 2.8 (Supardan and colleagues, 2019)."], "against_photoemission": "This very pair wasn't compared. In the check's SiO₂ on 4H-SiC, the insulator's conduction edge over the channel's valence edge is 0.13 eV above one group's measured value, and the barrier for holes is 0.88 eV above one group's measured value. This design may miss by another amount.", "quench_ps": 13.8, "partly_crystallised": false, "strongest_bragg_peak_of_the_cations": 0.315, "barriers_ev": {"electrons": 2.034, "holes": 2.81}, "r2scan_gap_at_one_k_point_ev": 2.699, "largest_force_left_ev_angstrom": 0.124, "structure_from_learned_potential": {"lattice_angstrom": [[9.228, 5.328, 0.0], [-9.228, 5.328, 0.0], [0.0, 0.0, 46.929]], "sites_fractional": [["Si", 0.0008, 0.5008, 0.5838], ["Si", 0.1734, 0.8334, 0.585], ["Si", 0.9997, 0.9984, 0.5828], ["Si", 0.1719, 0.3347, 0.5837], ["Si", 0.3399, 0.6653, 0.5846], ["Si", 0.3346, 0.1725, 0.5838], ["Si", 0.5028, 0.503, 0.5824], ["Si", 0.6633, 0.8371, 0.5845], ["Si", 0.4958, 0.0069, 0.585], ["Si", 0.6693, 0.3375, 0.5828], ["Si", 0.8305, 0.6653, 0.585], ["Si", 0.8348, 0.1659, 0.5841], ["C", 0.1704, 0.6653, 0.5716], ["C", 0.3319, 0.0043, 0.5705], ["C", 0.167, 0.1673, 0.5701], ["C", 0.3349, 0.5, 0.5697], ["C", 0.4983, 0.8385, 0.5711], ["C", 0.5022, 0.3351, 0.5698], ["C", 0.6681, 0.6724, 0.5706], ["C", 0.8317, 0.9998, 0.5706], ["C", 0.668, 0.1681, 0.5715], ["C", 0.8354, 0.5025, 0.57], ["C", 0.0021, 0.8304, 0.572], ["C", 0.0022, 0.3331, 0.5713], ["Si", 0.1675, 0.6664, 0.5308], ["Si", 0.3328, 0.0007, 0.5304], ["Si", 0.1669, 0.1668, 0.5301], ["Si", 0.3333, 0.5001, 0.5299], ["Si", 0.4994, 0.8343, 0.5307], ["Si", 0.5003, 0.3334, 0.5299], ["Si", 0.6672, 0.6681, 0.5304], ["Si", 0.8325, 0.9998, 0.5303], ["Si", 0.6667, 0.1664, 0.5306], ["Si", 0.8337, 0.5008, 0.5302], ["Si", 0.0005, 0.8323, 0.5309], ["Si", 0.0004, 0.3331, 0.5305], ["C", 0.1667, 0.5, 0.517], ["C", 0.3333, 0.8333, 0.517], ["C", 0.1667, 1.0, 0.517], ["C", 0.3333, 0.3333, 0.517], ["C", 0.5, 0.6667, 0.517], ["C", 0.5, 0.1667, 0.517], ["C", 0.6667, 0.5, 0.517], ["C", 0.8333, 0.8333, 0.517], ["C", 0.6667, 1.0, 0.517], ["C", 0.8333, 0.3333, 0.517], ["C", 0.0, 0.6667, 0.517], ["C", 0.0, 0.1667, 0.517], ["Si", 0.1667, 0.5, 0.4766], ["Si", 0.3333, 0.8333, 0.4766], ["Si", 0.1667, 1.0, 0.4766], ["Si", 0.3333, 0.3333, 0.4766], ["Si", 0.5, 0.6667, 0.4766], ["Si", 0.5, 0.1667, 0.4766], ["Si", 0.6667, 0.5, 0.4766], ["Si", 0.8333, 0.8333, 0.4766], ["Si", 0.6667, 1.0, 0.4766], ["Si", 0.8333, 0.3333, 0.4766], ["Si", 0.0, 0.6667, 0.4766], ["Si", 0.0, 0.1667, 0.4766], ["C", 0.1667, 0.6667, 0.4632], ["C", 0.3333, 0.0, 0.4632], ["C", 0.1667, 0.1667, 0.4632], ["C", 0.3333, 0.5, 0.4632], ["C", 0.5, 0.8333, 0.4632], ["C", 0.5, 0.3333, 0.4632], ["C", 0.6667, 0.6667, 0.4632], ["C", 0.8333, 0.0, 0.4632], ["C", 0.6667, 0.1667, 0.4632], ["C", 0.8333, 0.5, 0.4632], ["C", 0.0, 0.8333, 0.4632], ["C", 0.0, 0.3333, 0.4632], ["Si", 0.1667, 0.6667, 0.423], ["Si", 0.3333, 0.0, 0.423], ["Si", 0.1667, 0.1667, 0.423], ["Si", 0.3333, 0.5, 0.423], ["Si", 0.5, 0.8333, 0.423], ["Si", 0.5, 0.3333, 0.423], ["Si", 0.6667, 0.6667, 0.423], ["Si", 0.8333, 0.0, 0.423], ["Si", 0.6667, 0.1667, 0.423], ["Si", 0.8333, 0.5, 0.423], ["Si", 0.0, 0.8333, 0.423], ["Si", 0.0, 0.3333, 0.423], ["C", 1.0, 0.5, 0.4097], ["C", 0.1667, 0.8333, 0.4097], ["C", 0.0, 0.0, 0.4097], ["C", 0.1667, 0.3333, 0.4097], ["C", 0.3333, 0.6667, 0.4097], ["C", 0.3333, 0.1667, 0.4097], ["C", 0.5, 0.5, 0.4097], ["C", 0.6667, 0.8333, 0.4097], ["C", 0.5, 1.0, 0.4097], ["C", 0.6667, 0.3333, 0.4097], ["C", 0.8333, 0.6667, 0.4097], ["C", 0.8333, 0.1667, 0.4097], ["Si", 1.0, 0.5, 0.3693], ["Si", 0.1667, 0.8333, 0.3693], ["Si", 0.0, 0.0, 0.3693], ["Si", 0.1667, 0.3333, 0.3693], ["Si", 0.3333, 0.6667, 0.3693], ["Si", 0.3333, 0.1667, 0.3693], ["Si", 0.5, 0.5, 0.3693], ["Si", 0.6667, 0.8333, 0.3693], ["Si", 0.5, 1.0, 0.3693], ["Si", 0.6667, 0.3333, 0.3693], ["Si", 0.8333, 0.6667, 0.3693], ["Si", 0.8333, 0.1667, 0.3693], ["C", 0.1667, 0.6667, 0.3559], ["C", 0.3333, 0.0, 0.3559], ["C", 0.1667, 0.1667, 0.3559], ["C", 0.3333, 0.5, 0.3559], ["C", 0.5, 0.8333, 0.3559], ["C", 0.5, 0.3333, 0.3559], ["C", 0.6667, 0.6667, 0.3559], ["C", 0.8333, 0.0, 0.3559], ["C", 0.6667, 0.1667, 0.3559], ["C", 0.8333, 0.5, 0.3559], ["C", 0.0, 0.8333, 0.3559], ["C", 0.0, 0.3333, 0.3559], ["H", 0.1667, 0.6667, 0.3331], ["H", 0.3333, 0.0, 0.3331], ["H", 0.1667, 0.1667, 0.3331], ["H", 0.3333, 0.5, 0.3331], ["H", 0.5, 0.8333, 0.3331], ["H", 0.5, 0.3333, 0.3331], ["H", 0.6667, 0.6667, 0.3331], ["H", 0.8333, 0.0, 0.3331], ["H", 0.6667, 0.1667, 0.3331], ["H", 0.8333, 0.5, 0.3331], ["H", 0.0, 0.8333, 0.3331], ["H", 0.0, 0.3333, 0.3331], ["Si", 0.9999, 0.506, 0.9999], ["Si", 0.1634, 0.8399, 0.002], ["Si", 0.9982, 0.0025, 0.0012], ["Si", 0.1713, 0.3372, 0.9986], ["Si", 0.3284, 0.6664, 0.0006], ["Si", 0.3342, 0.1705, 0.0004], ["Si", 0.4993, 0.5034, 0.9998], ["Si", 0.6659, 0.8369, 0.9999], ["Si", 0.5006, 0.0042, 0.9989], ["Si", 0.6649, 0.3366, 0.9999], ["Si", 0.8335, 0.6715, 0.0007], ["Si", 0.8335, 0.1689, 0.9994], ["C", 0.1654, 0.6715, 0.0137], ["C", 0.3351, 0.0032, 0.0131], ["C", 0.1664, 0.1691, 0.0129], ["C", 0.3331, 0.5034, 0.0138], ["C", 0.4971, 0.8352, 0.0123], ["C", 0.4997, 0.3371, 0.0137], ["C", 0.6664, 0.6702, 0.0129], ["C", 0.8324, 0.0032, 0.0136], ["C", 0.6667, 0.1691, 0.0128], ["C", 0.8325, 0.5029, 0.0127], ["C", 0.9975, 0.8364, 0.0154], ["C", 0.0013, 0.3369, 0.0116], ["Si", 0.1665, 0.6673, 0.0539], ["Si", 0.3342, 0.0007, 0.0537], ["Si", 0.1668, 0.1674, 0.0535], ["Si", 0.3332, 0.5004, 0.0537], ["Si", 0.4994, 0.8337, 0.0533], ["Si", 0.4999, 0.3341, 0.0537], ["Si", 0.6666, 0.6673, 0.0535], ["Si", 0.8332, 0.0006, 0.0537], ["Si", 0.6665, 0.1668, 0.0534], ["Si", 0.8331, 0.5003, 0.0535], ["Si", 0.9993, 0.8338, 0.0546], ["Si", 0.0003, 0.3339, 0.0529], ["C", 0.1667, 0.5, 0.067], ["C", 0.3333, 0.8333, 0.067], ["C", 0.1667, 1.0, 0.067], ["C", 0.3333, 0.3333, 0.067], ["C", 0.5, 0.6667, 0.067], ["C", 0.5, 0.1667, 0.067], ["C", 0.6667, 0.5, 0.067], ["C", 0.8333, 0.8333, 0.067], ["C", 0.6667, 1.0, 0.067], ["C", 0.8333, 0.3333, 0.067], ["C", 0.0, 0.6667, 0.067], ["C", 0.0, 0.1667, 0.067], ["Si", 0.1667, 0.5, 0.1073], ["Si", 0.3333, 0.8333, 0.1073], ["Si", 0.1667, 1.0, 0.1073], ["Si", 0.3333, 0.3333, 0.1073], ["Si", 0.5, 0.6667, 0.1073], ["Si", 0.5, 0.1667, 0.1073], ["Si", 0.6667, 0.5, 0.1073], ["Si", 0.8333, 0.8333, 0.1073], ["Si", 0.6667, 1.0, 0.1073], ["Si", 0.8333, 0.3333, 0.1073], ["Si", 0.0, 0.6667, 0.1073], ["Si", 0.0, 0.1667, 0.1073], ["C", 0.1667, 0.6667, 0.1207], ["C", 0.3333, 0.0, 0.1207], ["C", 0.1667, 0.1667, 0.1207], ["C", 0.3333, 0.5, 0.1207], ["C", 0.5, 0.8333, 0.1207], ["C", 0.5, 0.3333, 0.1207], ["C", 0.6667, 0.6667, 0.1207], ["C", 0.8333, 0.0, 0.1207], ["C", 0.6667, 0.1667, 0.1207], ["C", 0.8333, 0.5, 0.1207], ["C", 0.0, 0.8333, 0.1207], ["C", 0.0, 0.3333, 0.1207], ["Si", 0.1667, 0.6667, 0.161], ["Si", 0.3333, 0.0, 0.161], ["Si", 0.1667, 0.1667, 0.161], ["Si", 0.3333, 0.5, 0.161], ["Si", 0.5, 0.8333, 0.161], ["Si", 0.5, 0.3333, 0.161], ["Si", 0.6667, 0.6667, 0.161], ["Si", 0.8333, 0.0, 0.161], ["Si", 0.6667, 0.1667, 0.161], ["Si", 0.8333, 0.5, 0.161], ["Si", 0.0, 0.8333, 0.161], ["Si", 0.0, 0.3333, 0.161], ["C", 1.0, 0.5, 0.1743], ["C", 0.1667, 0.8333, 0.1743], ["C", 0.0, 0.0, 0.1743], ["C", 0.1667, 0.3333, 0.1743], ["C", 0.3333, 0.6667, 0.1743], ["C", 0.3333, 0.1667, 0.1743], ["C", 0.5, 0.5, 0.1743], ["C", 0.6667, 0.8333, 0.1743], ["C", 0.5, 1.0, 0.1743], ["C", 0.6667, 0.3333, 0.1743], ["C", 0.8333, 0.6667, 0.1743], ["C", 0.8333, 0.1667, 0.1743], ["Si", 1.0, 0.5, 0.2146], ["Si", 0.1667, 0.8333, 0.2146], ["Si", 0.0, 0.0, 0.2146], ["Si", 0.1667, 0.3333, 0.2146], ["Si", 0.3333, 0.6667, 0.2146], ["Si", 0.3333, 0.1667, 0.2146], ["Si", 0.5, 0.5, 0.2146], ["Si", 0.6667, 0.8333, 0.2146], ["Si", 0.5, 1.0, 0.2146], ["Si", 0.6667, 0.3333, 0.2146], ["Si", 0.8333, 0.6667, 0.2146], ["Si", 0.8333, 0.1667, 0.2146], ["C", 0.1667, 0.6667, 0.228], ["C", 0.3333, 0.0, 0.228], ["C", 0.1667, 0.1667, 0.228], ["C", 0.3333, 0.5, 0.228], ["C", 0.5, 0.8333, 0.228], ["C", 0.5, 0.3333, 0.228], ["C", 0.6667, 0.6667, 0.228], ["C", 0.8333, 0.0, 0.228], ["C", 0.6667, 0.1667, 0.228], ["C", 0.8333, 0.5, 0.228], ["C", 0.0, 0.8333, 0.228], ["C", 0.0, 0.3333, 0.228], ["H", 0.1667, 0.6667, 0.2508], ["H", 0.3333, 0.0, 0.2508], ["H", 0.1667, 0.1667, 0.2508], ["H", 0.3333, 0.5, 0.2508], ["H", 0.5, 0.8333, 0.2508], ["H", 0.5, 0.3333, 0.2508], ["H", 0.6667, 0.6667, 0.2508], ["H", 0.8333, 0.0, 0.2508], ["H", 0.6667, 0.1667, 0.2508], ["H", 0.8333, 0.5, 0.2508], ["H", 0.0, 0.8333, 0.2508], ["H", 0.0, 0.3333, 0.2508], ["Hf", 0.4991, 0.2056, 0.9388], ["Si", 0.1664, 0.1376, 0.7314], ["O", 0.6631, 0.8545, 0.9654], ["Si", 0.5892, 0.733, 0.7042], ["O", 0.2671, 0.9481, 0.6684], ["O", 0.9971, 0.844, 0.9192], ["O", 0.5701, 0.858, 0.7191], ["O", 0.4008, 0.8994, 0.8794], ["O", 0.9461, 0.2639, 0.6709], ["O", 0.441, 0.9008, 0.7629], ["O", 0.371, 0.6578, 0.6188], ["O", 0.7459, 0.769, 0.7164], ["O", 0.8665, 0.9281, 0.6741], ["O", 0.4638, 0.5634, 0.7111], ["O", 0.9674, 0.4833, 0.7686], ["O", 0.5062, 0.4993, 0.6166], ["Hf", 0.9396, 0.9277, 0.8873], ["O", 0.6471, 0.8446, 0.6197], ["O", 0.0393, 0.3923, 0.7243], ["O", 0.1573, 0.8935, 0.8094], ["Hf", 0.955, 0.0889, 0.6495], ["O", 0.6738, 0.6365, 0.8891], ["O", 0.402, 0.8308, 0.8261], ["O", 0.1614, 0.4985, 0.9224], ["Si", 0.9958, 0.8414, 0.9539], ["O", 0.0782, 0.8642, 0.8654], ["O", 0.1419, 0.8493, 0.9674], ["O", 0.4884, 0.6926, 0.9198], ["O", 0.0042, 0.01, 0.8368], ["O", 0.2154, 0.4853, 0.7672], ["Si", 0.2095, 0.3446, 0.7821], ["O", 0.4393, 0.9965, 0.712], ["Si", 0.0223, 0.1758, 0.8322], ["O", 0.3393, 0.196, 0.619], ["O", 0.7655, 0.5982, 0.679], ["Hf", 0.6494, 0.4987, 0.6446], ["O", 0.743, 0.9021, 0.9028], ["O", 0.6741, 0.1379, 0.7456], ["O", 0.9918, 0.9828, 0.966], ["O", 0.2636, 0.282, 0.7116], ["O", 0.2308, 0.0309, 0.7343], ["Hf", 0.7575, 0.3381, 0.7644], ["O", 0.1769, 0.681, 0.7326], ["O", 0.2957, 0.4142, 0.8959], ["O", 0.1946, 0.3476, 0.9644], ["O", 0.8231, 0.153, 0.9641], ["Si", 0.338, 0.428, 0.6936], ["O", 0.5137, 0.0179, 0.9623], ["Hf", 0.3467, 0.4903, 0.9366], ["O", 0.4468, 0.1351, 0.8012], ["Si", 0.1051, 0.5247, 0.7487], ["O", 0.8546, 0.6953, 0.9657], ["O", 0.8052, 0.642, 0.6194], ["O", 0.7, 0.3526, 0.6696], ["O", 0.1773, 0.7385, 0.9247], ["Si", 0.9082, 0.8822, 0.7046], ["O", 0.3456, 0.1678, 0.9658], ["O", 0.0869, 0.1094, 0.8964], ["Si", 0.2801, 0.2789, 0.6396], ["Si", 0.8258, 0.2695, 0.8355], ["Si", 0.0493, 0.4089, 0.6907], ["O", 0.0137, 0.5314, 0.965], ["O", 0.4767, 0.024, 0.6194], ["Si", 0.5418, 0.9821, 0.7347], ["O", 0.1893, 0.3332, 0.6188], ["O", 0.9881, 0.4884, 0.6186], ["O", 0.0655, 0.2576, 0.8025], ["O", 0.3527, 0.3819, 0.8008], ["O", 0.533, 0.7534, 0.8643], ["O", 0.8382, 0.1688, 0.6201], ["O", 0.2168, 0.4687, 0.6814], ["O", 0.6996, 0.2306, 0.8598], ["O", 0.9978, 0.0415, 0.721], ["Si", 0.8033, 0.4836, 0.6936], ["O", 0.9631, 0.4976, 0.6803], ["Hf", 0.8436, 0.3392, 0.643], ["O", 0.2409, 0.6324, 0.866], ["O", 0.2802, 0.1182, 0.8466], ["Hf", 0.4963, 0.3281, 0.8125], ["Hf", 0.1101, 0.4288, 0.8786], ["O", 0.3276, 0.0895, 0.9077], ["Si", 0.1377, 0.9712, 0.8361], ["O", 0.4946, 0.5076, 0.9654], ["Hf", 0.229, 0.8841, 0.8961], ["Si", 0.5038, 0.7619, 0.6411], ["Si", 0.7571, 0.2828, 0.892], ["Hf", 0.3574, 0.9305, 0.7964], ["O", 0.6402, 0.4167, 0.7839], ["O", 0.4053, 0.393, 0.6635], ["O", 0.7443, 0.4311, 0.8954], ["Si", 0.1546, 0.6079, 0.9447], ["O", 0.5683, 0.7147, 0.668], ["O", 0.1468, 0.2821, 0.8549], ["O", 0.302, 0.6489, 0.9647], ["O", 0.2051, 0.8318, 0.619], ["O", 0.18, 0.2128, 0.7616], ["O", 0.6547, 0.3314, 0.9652], ["Hf", 0.2241, 0.8748, 0.71], ["Si", 0.5989, 0.7393, 0.8941], ["O", 0.9136, 0.3074, 0.8991], ["O", 0.5182, 0.3842, 0.859], ["Si", 0.3402, 0.9173, 0.642], ["O", 0.4268, 0.8415, 0.6562], ["O", 0.7645, 0.2704, 0.8051], ["Si", 0.3929, 0.7743, 0.8579], ["O", 0.6783, 0.3469, 0.6181], ["O", 0.9892, 0.9985, 0.6167], ["O", 0.7737, 0.4396, 0.7256], ["O", 0.8592, 0.1333, 0.84], ["O", 0.9743, 0.4104, 0.8463], ["Hf", 0.6795, 0.0066, 0.9399], ["O", 0.0116, 0.8142, 0.7037], ["Si", 0.6136, 0.4605, 0.8878], ["O", 0.4909, 0.3662, 0.9129], ["O", 0.1556, 0.1706, 0.6609], ["O", 0.6416, 0.158, 0.9148], ["Hf", 0.2962, 0.2394, 0.8819]]}, "structure_after_r2scan": {"lattice_angstrom": [[9.228, 5.328, 0.0], [-9.228, 5.328, 0.0], [0.0, 0.0, 46.929]], "sites_fractional": [["Si", 0.0004, 0.498, 0.5839], ["Si", 0.1735, 0.8313, 0.5849], ["Si", 1.0, 0.9964, 0.5825], ["Si", 0.1717, 0.3321, 0.5836], ["Si", 0.3396, 0.6629, 0.5844], ["Si", 0.3339, 0.1693, 0.5835], ["Si", 0.5029, 0.5005, 0.5827], ["Si", 0.6633, 0.8345, 0.5845], ["Si", 0.4961, 0.004, 0.5847], ["Si", 0.6693, 0.3348, 0.5826], ["Si", 0.8308, 0.6633, 0.585], ["Si", 0.8348, 0.1631, 0.5837], ["C", 0.17, 0.6631, 0.5717], ["C", 0.3322, 0.002, 0.5704], ["C", 0.1668, 0.1651, 0.5699], ["C", 0.335, 0.4978, 0.5698], ["C", 0.4986, 0.8362, 0.5711], ["C", 0.502, 0.3328, 0.5699], ["C", 0.6681, 0.6701, 0.5707], ["C", 0.8318, 0.9973, 0.5705], ["C", 0.668, 0.1658, 0.5714], ["C", 0.8355, 0.5006, 0.5701], ["C", 0.0023, 0.8286, 0.572], ["C", 0.0023, 0.3312, 0.5713], ["Si", 0.1673, 0.6658, 0.5309], ["Si", 0.3328, 0.0003, 0.5304], ["Si", 0.1669, 0.1665, 0.5301], ["Si", 0.3333, 0.4996, 0.5301], ["Si", 0.4995, 0.834, 0.5307], ["Si", 0.5002, 0.333, 0.53], ["Si", 0.6671, 0.6677, 0.5305], ["Si", 0.8323, 0.9993, 0.5303], ["Si", 0.6666, 0.166, 0.5305], ["Si", 0.8338, 0.5005, 0.5302], ["Si", 0.0005, 0.8318, 0.531], ["Si", 0.0006, 0.3328, 0.5306], ["C", 0.1667, 0.5, 0.517], ["C", 0.3333, 0.8333, 0.517], ["C", 0.1667, 1.0, 0.517], ["C", 0.3333, 0.3333, 0.517], ["C", 0.5, 0.6667, 0.517], ["C", 0.5, 0.1667, 0.517], ["C", 0.6667, 0.5, 0.517], ["C", 0.8333, 0.8333, 0.517], ["C", 0.6667, 1.0, 0.517], ["C", 0.8333, 0.3333, 0.517], ["C", 0.0, 0.6667, 0.517], ["C", 0.0, 0.1667, 0.517], ["Si", 0.1667, 0.5, 0.4766], ["Si", 0.3333, 0.8333, 0.4766], ["Si", 0.1667, 1.0, 0.4766], ["Si", 0.3333, 0.3333, 0.4766], ["Si", 0.5, 0.6667, 0.4766], ["Si", 0.5, 0.1667, 0.4766], ["Si", 0.6667, 0.5, 0.4766], ["Si", 0.8333, 0.8333, 0.4766], ["Si", 0.6667, 1.0, 0.4766], ["Si", 0.8333, 0.3333, 0.4766], ["Si", 0.0, 0.6667, 0.4766], ["Si", 0.0, 0.1667, 0.4766], ["C", 0.1667, 0.6667, 0.4632], ["C", 0.3333, 0.0, 0.4632], ["C", 0.1667, 0.1667, 0.4632], ["C", 0.3333, 0.5, 0.4632], ["C", 0.5, 0.8333, 0.4632], ["C", 0.5, 0.3333, 0.4632], ["C", 0.6667, 0.6667, 0.4632], ["C", 0.8333, 0.0, 0.4632], ["C", 0.6667, 0.1667, 0.4632], ["C", 0.8333, 0.5, 0.4632], ["C", 0.0, 0.8333, 0.4632], ["C", 0.0, 0.3333, 0.4632], ["Si", 0.1667, 0.6667, 0.423], ["Si", 0.3333, 0.0, 0.423], ["Si", 0.1667, 0.1667, 0.423], ["Si", 0.3333, 0.5, 0.423], ["Si", 0.5, 0.8333, 0.423], ["Si", 0.5, 0.3333, 0.423], ["Si", 0.6667, 0.6667, 0.423], ["Si", 0.8333, 0.0, 0.423], ["Si", 0.6667, 0.1667, 0.423], ["Si", 0.8333, 0.5, 0.423], ["Si", 0.0, 0.8333, 0.423], ["Si", 0.0, 0.3333, 0.423], ["C", 1.0, 0.5, 0.4097], ["C", 0.1667, 0.8333, 0.4097], ["C", 0.0, 0.0, 0.4097], ["C", 0.1667, 0.3333, 0.4097], ["C", 0.3333, 0.6667, 0.4097], ["C", 0.3333, 0.1667, 0.4097], ["C", 0.5, 0.5, 0.4097], ["C", 0.6667, 0.8333, 0.4097], ["C", 0.5, 1.0, 0.4097], ["C", 0.6667, 0.3333, 0.4097], ["C", 0.8333, 0.6667, 0.4097], ["C", 0.8333, 0.1667, 0.4097], ["Si", 1.0, 0.5, 0.3693], ["Si", 0.1667, 0.8333, 0.3693], ["Si", 0.0, 0.0, 0.3693], ["Si", 0.1667, 0.3333, 0.3693], ["Si", 0.3333, 0.6667, 0.3693], ["Si", 0.3333, 0.1667, 0.3693], ["Si", 0.5, 0.5, 0.3693], ["Si", 0.6667, 0.8333, 0.3693], ["Si", 0.5, 1.0, 0.3693], ["Si", 0.6667, 0.3333, 0.3693], ["Si", 0.8333, 0.6667, 0.3693], ["Si", 0.8333, 0.1667, 0.3693], ["C", 0.1667, 0.6667, 0.3559], ["C", 0.3333, 0.0, 0.3559], ["C", 0.1667, 0.1667, 0.3559], ["C", 0.3333, 0.5, 0.3559], ["C", 0.5, 0.8333, 0.3559], ["C", 0.5, 0.3333, 0.3559], ["C", 0.6667, 0.6667, 0.3559], ["C", 0.8333, 0.0, 0.3559], ["C", 0.6667, 0.1667, 0.3559], ["C", 0.8333, 0.5, 0.3559], ["C", 0.0, 0.8333, 0.3559], ["C", 0.0, 0.3333, 0.3559], ["H", 0.1667, 0.6667, 0.3331], ["H", 0.3333, 0.0, 0.3331], ["H", 0.1667, 0.1667, 0.3331], ["H", 0.3333, 0.5, 0.3331], ["H", 0.5, 0.8333, 0.3331], ["H", 0.5, 0.3333, 0.3331], ["H", 0.6667, 0.6667, 0.3331], ["H", 0.8333, 0.0, 0.3331], ["H", 0.6667, 0.1667, 0.3331], ["H", 0.8333, 0.5, 0.3331], ["H", 0.0, 0.8333, 0.3331], ["H", 0.0, 0.3333, 0.3331], ["Si", 0.0, 0.5038, 0.9994], ["Si", 0.1634, 0.8362, 0.002], ["Si", 0.9981, 0.9991, 0.001], ["Si", 0.167, 0.3329, 0.9998], ["Si", 0.3269, 0.6635, 0.0001], ["Si", 0.3337, 0.1681, 0.0003], ["Si", 0.4975, 0.499, 0.9999], ["Si", 0.6649, 0.8339, 0.9998], ["Si", 0.501, 0.0014, 0.999], ["Si", 0.6644, 0.3338, 0.9997], ["Si", 0.8322, 0.6679, 0.0009], ["Si", 0.8335, 0.1668, 0.9999], ["C", 0.1651, 0.6688, 0.0136], ["C", 0.3347, 0.0007, 0.013], ["C", 0.1655, 0.1658, 0.0132], ["C", 0.3318, 0.5011, 0.0137], ["C", 0.4961, 0.8321, 0.0121], ["C", 0.4994, 0.3343, 0.0138], ["C", 0.665, 0.6672, 0.0128], ["C", 0.8323, 0.0004, 0.0134], ["C", 0.6665, 0.167, 0.0129], ["C", 0.8322, 0.5002, 0.0126], ["C", 0.9974, 0.8338, 0.0153], ["C", 0.9994, 0.3352, 0.0122], ["Si", 0.1664, 0.6668, 0.0538], ["Si", 0.3342, 0.0002, 0.0536], ["Si", 0.1665, 0.1665, 0.0535], ["Si", 0.3331, 0.5002, 0.0536], ["Si", 0.4989, 0.833, 0.0532], ["Si", 0.4998, 0.3335, 0.0536], ["Si", 0.6663, 0.6668, 0.0534], ["Si", 0.8332, 0.9999, 0.0536], ["Si", 0.6664, 0.1665, 0.0533], ["Si", 0.8331, 0.4997, 0.0533], ["Si", 0.9993, 0.8334, 0.0545], ["Si", 0.9997, 0.3337, 0.0531], ["C", 0.1667, 0.5, 0.067], ["C", 0.3333, 0.8333, 0.067], ["C", 0.1667, 1.0, 0.067], ["C", 0.3333, 0.3333, 0.067], ["C", 0.5, 0.6667, 0.067], ["C", 0.5, 0.1667, 0.067], ["C", 0.6667, 0.5, 0.067], ["C", 0.8333, 0.8333, 0.067], ["C", 0.6667, 1.0, 0.067], ["C", 0.8333, 0.3333, 0.067], ["C", 0.0, 0.6667, 0.067], ["C", 0.0, 0.1667, 0.067], ["Si", 0.1667, 0.5, 0.1073], ["Si", 0.3333, 0.8333, 0.1073], ["Si", 0.1667, 1.0, 0.1073], ["Si", 0.3333, 0.3333, 0.1073], ["Si", 0.5, 0.6667, 0.1073], ["Si", 0.5, 0.1667, 0.1073], ["Si", 0.6667, 0.5, 0.1073], ["Si", 0.8333, 0.8333, 0.1073], ["Si", 0.6667, 1.0, 0.1073], ["Si", 0.8333, 0.3333, 0.1073], ["Si", 0.0, 0.6667, 0.1073], ["Si", 0.0, 0.1667, 0.1073], ["C", 0.1667, 0.6667, 0.1207], ["C", 0.3333, 0.0, 0.1207], ["C", 0.1667, 0.1667, 0.1207], ["C", 0.3333, 0.5, 0.1207], ["C", 0.5, 0.8333, 0.1207], ["C", 0.5, 0.3333, 0.1207], ["C", 0.6667, 0.6667, 0.1207], ["C", 0.8333, 0.0, 0.1207], ["C", 0.6667, 0.1667, 0.1207], ["C", 0.8333, 0.5, 0.1207], ["C", 0.0, 0.8333, 0.1207], ["C", 0.0, 0.3333, 0.1207], ["Si", 0.1667, 0.6667, 0.161], ["Si", 0.3333, 0.0, 0.161], ["Si", 0.1667, 0.1667, 0.161], ["Si", 0.3333, 0.5, 0.161], ["Si", 0.5, 0.8333, 0.161], ["Si", 0.5, 0.3333, 0.161], ["Si", 0.6667, 0.6667, 0.161], ["Si", 0.8333, 0.0, 0.161], ["Si", 0.6667, 0.1667, 0.161], ["Si", 0.8333, 0.5, 0.161], ["Si", 0.0, 0.8333, 0.161], ["Si", 0.0, 0.3333, 0.161], ["C", 1.0, 0.5, 0.1743], ["C", 0.1667, 0.8333, 0.1743], ["C", 0.0, 0.0, 0.1743], ["C", 0.1667, 0.3333, 0.1743], ["C", 0.3333, 0.6667, 0.1743], ["C", 0.3333, 0.1667, 0.1743], ["C", 0.5, 0.5, 0.1743], ["C", 0.6667, 0.8333, 0.1743], ["C", 0.5, 1.0, 0.1743], ["C", 0.6667, 0.3333, 0.1743], ["C", 0.8333, 0.6667, 0.1743], ["C", 0.8333, 0.1667, 0.1743], ["Si", 1.0, 0.5, 0.2146], ["Si", 0.1667, 0.8333, 0.2146], ["Si", 0.0, 0.0, 0.2146], ["Si", 0.1667, 0.3333, 0.2146], ["Si", 0.3333, 0.6667, 0.2146], ["Si", 0.3333, 0.1667, 0.2146], ["Si", 0.5, 0.5, 0.2146], ["Si", 0.6667, 0.8333, 0.2146], ["Si", 0.5, 1.0, 0.2146], ["Si", 0.6667, 0.3333, 0.2146], ["Si", 0.8333, 0.6667, 0.2146], ["Si", 0.8333, 0.1667, 0.2146], ["C", 0.1667, 0.6667, 0.228], ["C", 0.3333, 0.0, 0.228], ["C", 0.1667, 0.1667, 0.228], ["C", 0.3333, 0.5, 0.228], ["C", 0.5, 0.8333, 0.228], ["C", 0.5, 0.3333, 0.228], ["C", 0.6667, 0.6667, 0.228], ["C", 0.8333, 0.0, 0.228], ["C", 0.6667, 0.1667, 0.228], ["C", 0.8333, 0.5, 0.228], ["C", 0.0, 0.8333, 0.228], ["C", 0.0, 0.3333, 0.228], ["H", 0.1667, 0.6667, 0.2508], ["H", 0.3333, 0.0, 0.2508], ["H", 0.1667, 0.1667, 0.2508], ["H", 0.3333, 0.5, 0.2508], ["H", 0.5, 0.8333, 0.2508], ["H", 0.5, 0.3333, 0.2508], ["H", 0.6667, 0.6667, 0.2508], ["H", 0.8333, 0.0, 0.2508], ["H", 0.6667, 0.1667, 0.2508], ["H", 0.8333, 0.5, 0.2508], ["H", 0.0, 0.8333, 0.2508], ["H", 0.0, 0.3333, 0.2508], ["Hf", 0.4986, 0.1902, 0.9397], ["Si", 0.1631, 0.1234, 0.7306], ["O", 0.6615, 0.8501, 0.9651], ["Si", 0.5884, 0.719, 0.7038], ["O", 0.2715, 0.9458, 0.6684], ["O", 0.9916, 0.8257, 0.9198], ["O", 0.568, 0.8424, 0.719], ["O", 0.3756, 0.8552, 0.8781], ["O", 0.9434, 0.2509, 0.6709], ["O", 0.4478, 0.8927, 0.7638], ["O", 0.3709, 0.6543, 0.6186], ["O", 0.746, 0.7569, 0.7161], ["O", 0.8661, 0.9084, 0.6728], ["O", 0.4645, 0.5494, 0.7107], ["O", 0.983, 0.4766, 0.7687], ["O", 0.5077, 0.4966, 0.617], ["Hf", 0.9211, 0.89, 0.8881], ["O", 0.6474, 0.8412, 0.6199], ["O", 0.0341, 0.3768, 0.7241], ["O", 0.1685, 0.8509, 0.8107], ["Hf", 0.9488, 0.075, 0.6494], ["O", 0.6781, 0.6178, 0.8886], ["O", 0.4161, 0.806, 0.8256], ["O", 0.1602, 0.4931, 0.9211], ["Si", 0.9957, 0.8328, 0.9543], ["O", 0.0332, 0.8196, 0.8621], ["O", 0.1419, 0.8404, 0.9673], ["O", 0.4772, 0.6557, 0.9186], ["O", 0.0534, 0.0168, 0.8235], ["O", 0.2319, 0.4796, 0.7632], ["Si", 0.2208, 0.3396, 0.7793], ["O", 0.4421, 0.9866, 0.7129], ["Si", 0.0532, 0.1679, 0.8286], ["O", 0.3359, 0.1885, 0.6188], ["O", 0.7612, 0.5824, 0.6798], ["Hf", 0.6515, 0.4921, 0.6439], ["O", 0.7349, 0.8797, 0.9052], ["O", 0.6833, 0.1215, 0.7451], ["O", 0.993, 0.9763, 0.9658], ["O", 0.2635, 0.2701, 0.7117], ["O", 0.2305, 0.0195, 0.7337], ["Hf", 0.7769, 0.3225, 0.7638], ["O", 0.1826, 0.669, 0.7302], ["O", 0.2668, 0.353, 0.9023], ["O", 0.1784, 0.3361, 0.9657], ["O", 0.8266, 0.1522, 0.9646], ["Si", 0.3363, 0.4151, 0.6934], ["O", 0.5173, 0.0141, 0.9625], ["Hf", 0.3316, 0.4682, 0.9384], ["O", 0.4451, 0.1239, 0.8058], ["Si", 0.1146, 0.5163, 0.7471], ["O", 0.8525, 0.6892, 0.966], ["O", 0.8065, 0.6386, 0.6195], ["O", 0.6979, 0.3382, 0.6696], ["O", 0.1737, 0.7327, 0.9226], ["Si", 0.9079, 0.866, 0.7035], ["O", 0.3451, 0.1657, 0.9658], ["O", 0.0795, 0.0709, 0.8915], ["Si", 0.275, 0.2691, 0.6395], ["Si", 0.8375, 0.2359, 0.8346], ["Si", 0.0462, 0.3952, 0.6905], ["O", 0.0154, 0.527, 0.9644], ["O", 0.4788, 0.0199, 0.6194], ["Si", 0.545, 0.9685, 0.7348], ["O", 0.1888, 0.3283, 0.6189], ["O", 0.9862, 0.4817, 0.6187], ["O", 0.0907, 0.2783, 0.8028], ["O", 0.3697, 0.3732, 0.7956], ["O", 0.5445, 0.7416, 0.8648], ["O", 0.8369, 0.1619, 0.6198], ["O", 0.2148, 0.4569, 0.6818], ["O", 0.707, 0.1893, 0.8585], ["O", 0.9963, 0.0266, 0.7195], ["Si", 0.8002, 0.467, 0.6935], ["O", 0.9619, 0.4852, 0.6801], ["Hf", 0.8432, 0.33, 0.6426], ["O", 0.258, 0.5846, 0.8632], ["O", 0.2695, 0.0401, 0.8552], ["Hf", 0.5113, 0.3257, 0.8106], ["Hf", 0.1129, 0.3953, 0.8793], ["O", 0.3237, 0.0672, 0.9102], ["Si", 0.1318, 0.9308, 0.835], ["O", 0.4875, 0.4942, 0.9656], ["Hf", 0.2177, 0.8746, 0.8926], ["Si", 0.5032, 0.7556, 0.6409], ["Si", 0.76, 0.2573, 0.8901], ["Hf", 0.3744, 0.9192, 0.7988], ["O", 0.6629, 0.4006, 0.7839], ["O", 0.4009, 0.3811, 0.6632], ["O", 0.7541, 0.4109, 0.8898], ["Si", 0.1538, 0.6047, 0.9432], ["O", 0.5651, 0.7049, 0.6678], ["O", 0.1739, 0.2631, 0.8534], ["O", 0.2995, 0.6442, 0.9641], ["O", 0.2066, 0.8296, 0.619], ["O", 0.1668, 0.1944, 0.761], ["O", 0.6542, 0.3252, 0.9651], ["Hf", 0.2273, 0.8661, 0.7091], ["Si", 0.5973, 0.7166, 0.8952], ["O", 0.9113, 0.2734, 0.8998], ["O", 0.5187, 0.3674, 0.857], ["Si", 0.3424, 0.9136, 0.6416], ["O", 0.4267, 0.8357, 0.6562], ["O", 0.7805, 0.239, 0.8037], ["Si", 0.3943, 0.7427, 0.8572], ["O", 0.6792, 0.3424, 0.618], ["O", 0.9905, 0.9945, 0.6165], ["O", 0.7773, 0.4208, 0.7255], ["O", 0.8876, 0.1107, 0.8386], ["O", 0.978, 0.3792, 0.8476], ["Hf", 0.6878, 0.0069, 0.9401], ["O", 0.0124, 0.799, 0.7033], ["Si", 0.621, 0.4412, 0.8856], ["O", 0.5023, 0.343, 0.9102], ["O", 0.1497, 0.1608, 0.6607], ["O", 0.6389, 0.144, 0.9138], ["Hf", 0.3012, 0.2105, 0.8821]]}, "definitions": "The barrier for holes is the channel's valence edge less the insulator's, and that for electrons is the insulator's conduction edge less the channel's. By our own rule, the glass's valence edge passes over one filled level for every 20 anions, which in oxides usually puts it 0.2 to 0.7 eV under the highest, and with nitrogen can put it further. Its conduction edge passes over up to as many empty levels that are spread over fewer than ten atoms.", "run_times": ["r²SCAN and HSE06 on the channel's crystal (8 atoms): 8 s on 16 vCPUs (Intel Xeon).", "melt, quench and vibrations of the glass with PET-MAD, 6 runs (105 atoms): 2,410 to 2,754 s each on 4 vCPUs (AMD EPYC).", "r²SCAN relaxation of the glass in the DFT code, 6 runs (105 atoms): 123 to 707 s each on 16 vCPUs (AMD EPYC, Intel Xeon).", "levels of the glass in the DFT code, once with HSE06 and twice with dielectric-dependent PBE0, 6 runs (105 atoms): 325 to 522 s each on 16 vCPUs (AMD EPYC).", "melt and quench of the insulator on the channel with PET-MAD, 10 runs (285 atoms): 1,143 to 1,670 s each on 16 vCPUs (AMD EPYC).", "r²SCAN relaxation of the stack in the DFT code, 10 runs (381 atoms): 181 to 527 s each on 16 vCPUs (AMD EPYC, Intel Xeon)."]}